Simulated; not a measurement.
{"formula": "CaPdGeO5", "space_group": "C2/c", "property": "band gap under pressure", "method": {"name": "r²SCAN, from cells of slightly less and more volume with the shape and atoms relaxed, at 0 K", "program": "dft", "known_error": "In our tests of r²SCAN on nine mostly stiff crystals without moments, the gap's dE/d ln V was on average 1.0 eV from the measured one and its dE/dP 7 meV per GPa, though a soft crystal's error per GPa can be many times that."}, "caution": "Some of these results are doubtful; see the notes after them.", "values": {"gap_slope_with_pressure_meV_per_GPa": 7.5, "gap_slope_with_log_volume_eV": -0.85, "least_direct_gap_slope_with_log_volume_eV": -1.57, "hydrostatic_bulk_modulus_GPa": 114}, "structure": {"cell": {"a": 6.626, "b": 8.957, "c": 7.149, "beta": 114.72}, "sites": [["Ca", "4e", 0, 0.3366, 0.25], ["Pd", "4a", 0, 0, 0], ["Ge", "4e", 0, 0.6893, 0.25], ["O", "4e", 0, 0.0889, 0.25], ["O", "8f", 0.1143, 0.2048, 0.6117], ["O", "8f", 0.1849, 0.4368, 0.9321]], "relaxed_in": "r²SCAN", "starting_structure": "a calculated one from the Alexandria database"}, "ground_state": {"method": "r²SCAN", "program": "dft", "energy_above_hull_meV_per_atom": 36, "band_gap_eV": 0.44, "magnetic_order": "none"}, "notes_on_the_results": {"notes": ["With 2% less and more volume (steps of 0.02 in ln V), and the shape and atoms relaxed, the pressure changes by +2.37 and −2.18 GPa, which is a bulk modulus of 114 GPa. Each 1% of volume changes a by 0.51%, b by 0.16% and c by 0.45%, and the angles too.", "The r²SCAN gap changes by +17 meV when squeezed and by −17 meV when stretched, so dE/d ln V is −0.85 eV and dE/dP is 7.5 meV per GPa.", "The least direct gap changes by +32 meV when squeezed and by −31 meV when stretched, so its dE/d ln V is −1.57 eV and its dE/dP is 13.8 meV per GPa.", "In this method a strain lowers the structure's energy, so it is mechanically unstable, and these results are for it with its symmetry kept.", "A slope of under 1 eV in the volume is within the method's error, so even its sign is unsure.", "The remaining notes are on the crystal's structure and ground state.", "In r²SCAN, a gap as narrow as this crystal's is often half the real one, or less."]}, "run_times": {"this_property": ["r²SCAN relaxation in a fixed cell, 7 runs (16 atoms, 245 k-points): from 10 s (1 step) to 21 s (4 steps) on 16 vCPUs (AMD EPYC), summing to 1.8 min.", "r²SCAN single point with band energies, 3 runs (16 atoms, 144 k-points): from 9 s (bands at 54 k-points) to 13 s (bands at 61 k-points) on 16 vCPUs (AMD EPYC), summing to 33 s.", "Together these used 37 vCPU-minutes."]}}